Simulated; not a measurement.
{"formula": "CaMg(CO3)2", "space_group": "R-3", "property": "point defect", "of": {"defect": "Cl on O's site"}, "method": {"name": "HSE06 supercell at one k-point, with the atoms held where r²SCAN left them after a search in PBEsol, and corrected for its size", "program": "VASP 6.6.1, with our DFT code for the band gap and the permittivities, and pydefect 0.10.1 for the correction", "known_error": "Twenty donors' levels were 0.13 eV from measured ones on average, but the eight deeper than 0.1 eV were 0.3 off and the worst 1.2."}, "notes": ["Charges from +1 to −1 were calculated, in a supercell of 80 atoms whose images lie 9.6 Å apart. There, at one mean-value k-point, away from Γ, VASP relaxed nine defect structures with PBEsol, and then, with r²SCAN, the best at each charge that the defect held. A relaxation stops, often at its first step in the second functional, once it is predicted to gain under 4 meV more in the first or 8 meV in the second, and that gain is counted. One that runs out of steps may have up to 50 meV left. The size correction (after Kumagai and Oba) uses a static permittivity of 6.4 to 8.0 by axis.", "Only the nearest neighbours are listed, so longer bonds may be left out.", "The remaining notes are on the crystal's structure and ground state.", "The gap in r²SCAN is typically 20 to 30% too narrow, by our tests."], "caution": "Some of these results are doubtful; see the notes after them.", "values": {"host_band_gap_eV": 7.21, "stable_charges": [1, 0, -1], "transition_levels": [{"charges": "+1/0", "above_valence_band_eV": 4.47, "below_conduction_band_eV": 2.74}, {"charges": "0/-1", "above_valence_band_eV": 4.64, "below_conduction_band_eV": 2.57}]}, "structure": {"cell": {"a": 4.81, "c": 15.937}, "sites": [["Ca", "3a", 0, 0, 0], ["Mg", "3b", 0, 0, 0.5], ["C", "6c", 0, 0, 0.2427], ["O", "18f", 0.0342, 0.2826, 0.2437]], "relaxed_in": "r²SCAN", "starting_structure": "a measured one from the Crystallography Open Database"}, "ground_state": {"method": "r²SCAN", "program": "our DFT code", "energy_above_hull_meV_per_atom": 0, "magnetic_order": "none"}, "notes_on_the_results": {"notes": ["VASP then ran HSE06 on three of the defect's structures and on the perfect cell, with the atoms held. Those are the states that were stable in r²SCAN or might become so, and the hybrid hasn't tested any other charge. The valence-band top is the perfect cell's highest level, moved by r²SCAN's step from its k-point to the true top, and the gap of 7.2 eV is HSE06's by our DFT code.", "As the Fermi level rises through the gap, the defect's charge goes from +1 to 0, then −1. (+1/0) lies 4.47 eV above the valence-band top and 2.74 eV below the conduction-band bottom. (0/−1) lies 4.64 eV above the valence-band top and 2.57 eV below the conduction-band bottom.", "Counting from the valence-band top, the study from r²SCAN's energies, in the same gap, has (+1/0) at 4.28 eV; (0/−1) at 4.58 eV.", "At a charge of +1, it has 1 C at 1.79 Å, 1 Mg at 2.44 Å and 1 Ca at 2.67 Å, where O had 1 C at 1.28 Å, 1 Mg at 2.08 Å and 1 Ca at 2.38 Å, and lies 0.3 Å off the site. At a charge of 0, with one unpaired electron and 56% of the atoms' spin on one C, it has 2 C at 2.12 to 3.02 Å, 1 Mg at 2.36 Å and 2 Ca at 2.55 to 3.03 Å, where O had 1 C at 1.28 Å, 1 Mg at 2.08 Å and 1 Ca at 2.38 Å, and lies 0.4 Å off the site. At a charge of −1, it has 1 Mg at 2.31 Å, 2 Ca at 2.56 to 2.79 Å, 1 C at 2.57 Å and 2 O at 2.77 Å, where O had 1 C at 1.28 Å, 1 Mg at 2.08 Å, 2 O at 2.23 to 2.91 Å and 1 Ca at 2.38 Å, and lies 0.5 Å off the site, and one C atom has moved 1.0 Å away from the defect's site.", "The charge 0 is stable by only 0.08 eV, which is within this method's error, so it may not be stable at all. HSE06 often makes so wide a gap too narrow, by a few tenths of an eV or, in the widest, by over 2 eV, so levels may lie further from one edge or both than is given, and one just inside the true gap may be missed."]}, "run_times": {"this_property": ["Our DFT code, r²SCAN single point (10 atoms, 98 k-points): 5 s on 4 vCPUs (AMD EPYC).", "Our DFT code, HSE06 single point with band energies (10 atoms, 4×4×4 k-mesh, bands at 3 k-points): 19 s on 16 vCPUs (AMD EPYC).", "Our DFT code, r²SCAN single point with band energies (10 atoms, 196 k-points, bands at 4 k-points): 6 s on 4 vCPUs (AMD EPYC).", "Our DFT code, r²SCAN DFPT Γ-point phonons, permittivity and Born charges with their ground state (10 atoms, 98 k-points, further k-points of its own for the field's response): 12 s on 16 vCPUs (AMD EPYC).", "pydefect, finite-size charge corrections, 10 runs: 2 to 3 s each on 4 vCPUs, summing to 21 s.", "Its runs, timed or not, include those on the perfect crystal, and the semilocal search for the defect's structures."]}}